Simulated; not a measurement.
{"formula": "Tl2CeGeS4", "space_group": "P2/m", "property": "spin–orbit splittings at the band edges", "method": {"name": "r²SCAN with spin–orbit coupling", "program": "dft", "known_error": "In our tests on 11 semiconductors with no atom heavier than tellurium, r²SCAN's split-off energies were typically 5% under the measured ones (in Carrier and Wei, arXiv:cond-mat/0403409), while its gaps are usually too narrow, and its spin splittings have had only one test against measurement (Sakano et al., arXiv:1205.3005)."}, "notes": ["The bands, and so the gap, were made self-consistent with spin–orbit coupling, with no atom moved.", "The crystal has an inversion, which with time reversal keeps every level twofold, so no band's spins are split.", "Coordinates of k are in the reciprocal axes of the conventional cell.", "The remaining notes are on the crystal's structure and ground state.", "r²SCAN leaves the 4f electron of trivalent Ce at the Fermi level, which can make an insulator a metal. A partly filled 4f shell has several states in r²SCAN, and a calculation can end in one that is up to 0.1 eV per atom above the lowest.", "The ground state's two gaps alone don't show whether spin–orbit coupling has inverted the bands.", "With spin–orbit coupling a gap in r²SCAN+rVV10 is usually too narrow, unless the bands are inverted, so it needn't be nearer the real one than the gap without."], "caution": "Some of these results are doubtful; see the notes after them.", "structure": {"cell": {"a": 6.922, "b": 4.029, "c": 7.616, "beta": 107.27}, "sites": [["Tl", "1a", 0, 0, 0], ["Tl", "1e", 0.5, 0.5, 0], ["Ce", "1f", 0, 0.5, 0.5], ["Ge", "1g", 0.5, 0, 0.5], ["S", "2m", 0.2362, 0, 0.6991], ["S", "2n", 0.2653, 0.5, 0.3046]], "relaxed_in": "r²SCAN+rVV10", "starting_structure": "a calculated one from the Alexandria database"}, "values": {"r²SCAN_gap_without_the_coupling_eV": 0.34, "r²SCAN_gap_with_the_coupling_eV": 0.21, "valence_top_at": "zone-boundary point k = (0, 0.5, 0)", "conduction_bottom_at": "zone-boundary point k = (0.5, 0.5, −0.5)", "valence_spin_splitting_meV": 0, "valence_spin_splitting_coefficient_α_eV_Å": 0, "conduction_spin_splitting_meV": 0, "conduction_spin_splitting_coefficient_α_eV_Å": 0}, "ground_state": {"method": "r²SCAN+rVV10", "program": "dft", "energy_above_hull_meV_per_atom": 107, "magnetic_order": "none"}, "notes_on_the_results": {"notes": ["In so narrow a gap the coupling may have inverted the bands, which this calculation doesn't check.", "Without the coupling, neither edge is a threefold level that lies clear of the other bands, so no split-off energy is given.", "The remaining notes are on the crystal's structure and ground state.", "In r²SCAN+rVV10, a gap as narrow as this crystal's is often half the real one, or less.", "Its Ce comes out tetravalent, with no moment, which is doubtful in a compound without N, O, F or Cl: in our tests Ce was trivalent in all 30 such compounds that had a gap and a measured structure, though most of their formulas ask for that. So the real crystal, if it exists, may have moments on Ce, and then a narrower gap or none, whatever the method's usual error."]}, "run_times": {"this_property": ["r²SCAN single point, 2 runs (8 atoms): 11 s (50 k-points) and 20 s (200 k-points) on 4 vCPUs (Intel Xeon).", "r²SCAN single point with band energies (8 atoms, 120 k-points, bands at 186 k-points): 8 s on 16 vCPUs (Intel Xeon).", "r²SCAN single point with band energies (8 atoms, 120 k-points, bands at 30 k-points): 21 s on 4 vCPUs (Intel Xeon).", "r²SCAN+SOC single point with band energies (8 atoms, 80 k-points, with a search for the band edges over many further k-points): 6 s on 16 vCPUs (AMD EPYC).", "Together these used 7.2 vCPU-minutes."]}}